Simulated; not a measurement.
{"formula": "K2Si2O5", "space_group": "Cc", "property": "relaxed structure and ground state", "method": {"name": "BEEF-vdW", "program": "VASP 6.6.1", "in_general": "The crystal is relaxed with density functional theory in VASP, a plane-wave PAW code, using BEEF-vdW, a nonlocal van der Waals functional that was trained on molecules, solids and surfaces, with spin. DFT starts from a learned potential's guess (PET-MAD or PET-OMat) where that lies near the starting structure, and from the starting structure too where the guess goes far. A few collinear magnetic orders are tried wherever a moment survives, and the relaxation keeps the starting symmetry unless such an order lowers it. All this is at 0 K, for perfectly ordered crystals, without zero-point energy, spin–orbit coupling or a Hubbard U. VASP gives the energies, forces and stresses, and our own optimiser moves the atoms and the cell, with the stress corrected for the finite cutoff."}, "values": {"volume_Å3_per_atom": 16.03, "density_g_per_cm3": 2.47, "formation_energy_eV_per_atom": -2.543, "band_gap_eV": 4.38, "least_direct_gap_eV": 4.38, "magnetic_order": "none"}, "structure": {"cell": {"a": 16.629, "b": 11.459, "c": 10.102, "beta": 115.9}, "sites": [["K", "4a", 0, 0.013, 0], ["K", "4a", 0.0181, 0.2381, 0.7617], ["K", "4a", 0.0537, 0.4807, 0.9494], ["K", "4a", 0.1575, 0.2267, 0.6019], ["K", "4a", 0.3037, 0.2348, -0.0023], ["K", "4a", 0.359, 0.2418, 0.4092], ["Si", "4a", 0.1019, 0.2682, 0.2156], ["Si", "4a", 0.1974, 0.025, 0.3531], ["Si", "4a", 0.2156, 0.4885, 0.8062], ["Si", "4a", 0.3246, 0.0182, 0.6976], ["Si", "4a", 0.3373, 0.4813, 0.6467], ["Si", "4a", 0.4418, 0.2515, 0.8011], ["O", "4a", 0.0373, 0.2948, 0.301], ["O", "4a", 0.0453, 0.2415, 0.0468], ["O", "4a", 0.117, 0.0596, 0.7659], ["O", "4a", 0.1538, 0.3885, 0.8186], ["O", "4a", 0.1647, 0.3861, 0.2425], ["O", "4a", 0.1757, 0.1672, 0.3181], ["O", "4a", 0.2344, 0.0159, 0.5355], ["O", "4a", 0.2527, 0.4427, 0.6846], ["O", "4a", 0.2861, 0.0076, 0.8245], ["O", "4a", 0.3023, 0.4791, 0.4646], ["O", "4a", 0.3622, 0.1546, 0.7082], ["O", "4a", 0.3791, 0.3985, 0.2204], ["O", "4a", 0.3953, 0.0815, 0.2224], ["O", "4a", 0.41, 0.3705, 0.6966], ["O", "4a", 0.4588, 0.2713, 0.9659]], "relaxed_in": "BEEF-vdW", "starting_structure": "a measured one from the Crystallography Open Database", "before_relaxation": {"space_group": "Cc", "cell": {"a": 16.322, "b": 11.243, "c": 9.919, "beta": 115.97}, "sites": [["K", "4a", 0, 0.0149, 0], ["K", "4a", 0.0161, 0.2396, 0.7638], ["K", "4a", 0.0547, 0.4792, 0.95], ["K", "4a", 0.1553, 0.2254, 0.6055], ["K", "4a", 0.3037, 0.2333, 0.0013], ["K", "4a", 0.3578, 0.2432, 0.4129], ["Si", "4a", 0.1009, 0.27, 0.2184], ["Si", "4a", 0.1951, 0.0246, 0.3571], ["Si", "4a", 0.2157, 0.486, 0.8062], ["Si", "4a", 0.3231, 0.0186, 0.7031], ["Si", "4a", 0.3374, 0.4822, 0.6475], ["Si", "4a", 0.4413, 0.2522, 0.8048], ["O", "4a", 0.0373, 0.2969, 0.3052], ["O", "4a", 0.0428, 0.2431, 0.0485], ["O", "4a", 0.1147, 0.0592, 0.7687], ["O", "4a", 0.1551, 0.384, 0.8209], ["O", "4a", 0.1637, 0.3885, 0.2445], ["O", "4a", 0.1739, 0.1672, 0.3204], ["O", "4a", 0.2318, 0.0157, 0.5409], ["O", "4a", 0.2513, 0.4411, 0.6821], ["O", "4a", 0.2847, 0.0087, 0.8315], ["O", "4a", 0.3049, 0.4824, 0.4651], ["O", "4a", 0.3608, 0.1557, 0.713], ["O", "4a", 0.3781, 0.3965, 0.2247], ["O", "4a", 0.3949, 0.0816, 0.2278], ["O", "4a", 0.411, 0.3718, 0.6987], ["O", "4a", 0.4587, 0.2742, 0.9705]]}}, "measured": ["Measured at 150 K: a = 16.322 Å, b = 11.243 Å, c = 9.919 Å and β = 115.97° (Acta Crystallographica B, 1998; COD 2003026). The relaxed volume is 5.8% larger. In the measured cell, the relaxed fractional coordinates put every atom within 0.08 Å of its measured place."], "notes_on_the_results": {"notes": ["Relaxed K₂Si₂O₅: space group Cc, 54 atoms in the primitive cell, 16.03 Å³ per atom, 2.47 g/cm³", "Neighbours: K1 and K5 have 7 O at 2.67 to 3.30 Å [more O from 3.58 Å]. K2 has 6 O at 2.61 to 2.81 Å [KO₆ octahedron, angles 83 to 101°]. K3 has 6 O at 2.73 to 3.24 Å [4 more O at 3.64 to 3.72 Å]. K4 has 8 O at 2.80 to 3.20 Å [1 more O at 3.43 Å]. K6 has 9 O at 2.74 to 3.36 Å [2 more O at 3.79 to 3.86 Å]. Si1, Si2, Si3, Si4, Si5 and Si6 have 4 O at 1.57 to 1.68 Å [SiO₄ tetrahedron, angles 100 to 118°]. O1, O6, O7, O9 and O11 have 2 Si at 1.67 Å (140 to 147° apart) and 2 K at 2.90 to 3.20 Å. O2, O4, O12, O13 and O15 have 1 Si at 1.58 Å and 4 K at 2.67 to 2.97 Å. O3 has 1 Si at 1.57 Å and 3 K (1 at 2.61, 1 at 2.67 and 1 at 2.80 Å). O5 has 2 Si at 1.65 and 1.66 Å (163° apart) and 2 K at 2.93 and 3.36 Å. O8 has 2 Si at 1.67 and 1.68 Å (134° apart) and 2 K at 2.86 and 3.24 Å. O10 and O14 have 2 Si at 1.66 to 1.67 Å (143° apart) and 3 K at 3.01 to 3.30 Å. The shortest Si–Si distance is 3.09 Å, K–K 3.27 Å and K–Si 3.43 Å.", "Formation energy: −2.543 eV per atom, from bcc K (space group Im-3m), Si (space group Fd-3m) and O₂ molecules.", "Magnetism: no moments survive from a start with parallel spins.", "Band gap (BEEF-vdW): 4.38 eV, direct, at Γ."]}, "run_times": {"this_calculation": ["The learned potential PET-MAD, first guess at the structure, which DFT may not use (54 atoms): 21 s on 4 vCPUs (AMD EPYC).", "VASP, BEEF-vdW single point, 2 runs (54 atoms): 5.3 min (9 k-points, spin-polarised, light settings) and 6.0 min (24 k-points) on 32 vCPUs.", "The learned potential PET-OMat, finite-difference Hessian to precondition DFT's relaxation (54 atoms): 25 s on 4 vCPUs (AMD EPYC).", "VASP, BEEF-vdW relaxation (54 atoms, 9 k-points, 4 steps): 13 min on 32 vCPUs (Intel Xeon).", "VASP, BEEF-vdW single point with band energies (54 atoms, 12 k-points, bands at 52 k-points): 16 min on 32 vCPUs (Intel Xeon).", "Together these used 22 vCPU-hours."]}}